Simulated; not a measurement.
{"formula": "CaIr2Zn5", "space_group": "Immm", "property": "electric field gradients and quadrupole couplings", "method": {"name": "r²SCAN", "program": "dft", "known_error": "These runs use's own PAW data, which differ from the ground state's."}, "notes": ["The gradients are for atoms at rest. Vzz is the tensor's principal value of largest size. A coupling is the size of eQVzz/h, for the isotope's tabulated quadrupole moment Q (Stone, IAEA, INDC(NDS)-0833, 2021). A site's number counts its element's sites in the structure's order.", "Spin–orbit coupling is left out, which can move the gradients at and beside Ir. In our tests it moved some heavy elements' by next to nothing, and Bi's in Bi₂Se₃ by over half."], "caution": "Some of these results are doubtful; see the notes after them.", "values": {"sites": {"Ca": {"Vzz_1e21_V_per_m2": 4.59, "asymmetry": 0.13, "isotope": "43Ca", "quadrupole_coupling_size_MHz": 4.53, "highest_NQR_line_MHz": 0.968}, "Ir": {"Vzz_1e21_V_per_m2": 5.87, "asymmetry": 0.39, "Vzz_axis": "along a", "isotope": "191Ir", "quadrupole_coupling_size_MHz": 116, "highest_NQR_line_MHz": 59.3}, "Zn1": {"Vzz_1e21_V_per_m2": -14.4, "asymmetry": 0.03, "isotope": "67Zn", "quadrupole_coupling_size_MHz": 42.6, "highest_NQR_line_MHz": 12.8}, "Zn2": {"Vzz_1e21_V_per_m2": 7.48, "asymmetry": 0.41, "isotope": "67Zn", "quadrupole_coupling_size_MHz": 22.1, "highest_NQR_line_MHz": 6.42}}}, "structure": {"cell": {"a": 4.035, "b": 7.45, "c": 9.572}, "sites": [["Ca", "2a", 0, 0, 0], ["Ir", "4j", 0.5, 0, 0.2472], ["Zn", "2d", 0.5, 0, 0.5], ["Zn", "8l", 0, 0.1815, 0.3328]], "relaxed_in": "r²SCAN", "starting_structure": "a calculated one from the Alexandria database"}, "ground_state": {"method": "r²SCAN", "program": "dft", "energy_above_hull_meV_per_atom": 108, "magnetic_order": "none"}, "notes_on_the_results": {"notes": ["At Ir, a coarser mesh of k-points changes the gradient by 8%.", "By Löwdin's projections in the DFT code, Ir's d orbitals hold 8.67 electrons, and dxy + dx²−y² − (dxz + dyz)/2 − dz² is −0.02, with z along the axis of Vzz. These counts move charge from anions to cations, so they compare only between sites with like neighbours, and to about 0.03 electron. A positive imbalance makes Vzz more positive, but uneven p orbitals, which aren't counted, often outweigh it.", "The gradient at Ir is less sure than the known error says.", "At Ca, Zn1 and Zn2, a coarser mesh of k-points may change the gradient by up to a quarter, or by 0.04 × 10²¹ V/m² where it is small."]}, "run_times": {"this_property": ["r²SCAN single point with electric field gradients (8 atoms, 2,880 k-points): 54 s on 4 vCPUs (Intel Xeon).", "r²SCAN single point with electric field gradients on a coarser k-mesh as a check (8 atoms, 1,536 k-points): 32 s on 4 vCPUs (Intel Xeon).", "r²SCAN single point (8 atoms, 640 k-points): 29 s on 4 vCPUs (AMD EPYC).", "Together these used 7.7 vCPU-minutes."]}}